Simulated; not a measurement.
{"formula": "Ba2P2O7", "space_group": "Amm2", "property": "elastic stiffness", "method": {"name": "r²SCAN, from the stresses under small strains with the atoms relaxed, at 0 K", "program": "dft", "known_error": "In our tests of r²SCAN on semiconductors and insulators without moments, the bulk modulus was typically 6% from the measured one (167 crystals), and the shear modulus 4%, mostly too high (57)."}, "notes": ["The remaining notes are on the crystal's structure and ground state.", "The gap in r²SCAN is typically 20 to 30% too narrow, by our tests."], "caution": "Some of these results are doubtful; see the notes after them.", "structure": {"cell": {"a": 7.193, "b": 15.966, "c": 9.45}, "sites": [["Ba", "2a", 0, 0, 0], ["Ba", "2b", 0.5, 0, 0.317], ["Ba", "4d", 0, 0.1902, 0.4196], ["Ba", "4e", 0.5, 0.1459, 0.7466], ["P", "4c", 0.2163, 0, 0.5977], ["P", "8f", 0.2794, 0.1695, 0.1198], ["O", "2a", 0, 0, 0.5588], ["O", "4c", 0.2445, 0, 0.757], ["O", "4e", 0.5, 0.1747, 0.1598], ["O", "8f", 0.2033, 0.2509, 0.1785], ["O", "8f", 0.211, 0.0926, 0.1983], ["O", "8f", 0.2563, 0.1622, 0.961], ["O", "8f", 0.2895, 0.0792, 0.5273]], "relaxed_in": "r²SCAN", "starting_structure": "a calculated one from the Alexandria database"}, "values": {"bulk_modulus_GPa": null, "shear_modulus_GPa": null, "young_modulus_GPa": null, "poisson_ratio": null, "elastically_stable": null, "elastic_constants_GPa": null, "density_g_per_cm3": 4.12}, "measured": ["Measured on Ba2P2O7 (phase not stated): density 3.9 g/cm³ (293 K).", "Measured on Ba2P2O7 (orthorhombic, Pnma): density 3.9 g/cm³ (293 K)."], "ground_state": {"method": "r²SCAN", "program": "dft", "energy_above_hull_meV_per_atom": 38, "magnetic_order": "none"}, "notes_on_the_results": {"notes": ["A strain of about 1% moves atoms by up to 0.45 Å, too far for the stresses to be taken as linear in it, so there are no reliable elastic constants. The crystal is very soft along that motion, or unstable. Atoms of the site O6, counting that element's sites in the structure's order, move furthest, one of them roughly along [1−10], under the strain ε₃ = +1%, ε₆ = −1.5% (x along a and y in the plane of a and b).", "A linear fit to the stresses all the same gives, in GPa, C₁₁ = 111, C₁₂ = 15.1, C₁₃ = 29.4, C₂₂ = 70.6, C₂₃ = 35.8, C₃₃ = 86.1, C₄₄ = 6.6, C₅₅ = 24.8, C₆₆ = −4.3 (atoms relaxed under strains of about 1%, x along a and y in the plane of a and b). By those the crystal would be mechanically unstable, but such a fit can't show that it is. These numbers may be far off, and don't count as results.", "The remaining notes are on the crystal's structure and ground state.", "The crystal's relaxation moved far from the starting structure.", "The crystal lies 38 meV per atom above another structure of this formula, a measured one (COD 2228584) in space group Pnma."]}, "run_times": {"this_property": ["r²SCAN relaxation in a fixed cell for the elastic constants, 6 runs (33 atoms, 36 k-points): from 35 s (8 steps) to 2.2 min (10 steps) on 16 vCPUs, summing to 8.5 min."]}}